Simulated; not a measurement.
{"formula": "BaSrSn3", "space_group": "Cmcm", "property": "relaxed structure and formation energy", "method": {"name": "r²SCAN", "program": "dft", "known_error": "On alloys and other crystals with few anions or none in our tests, it missed measured formation enthalpies by 0.05 eV per atom and volumes by 1.5% on average. Its competing phases and elements may have used any of our builds. Put on one zero, their energies agreed within 0.13 meV per atom in nine of ten, but about one magnetic run in fifty ended in another state."}, "notes": ["A learned potential took the relaxation's first steps, and DFT finished it. No distortion of lower symmetry was looked for, except any that an order of spins or orbitals brings, so the crystal may be unstable against one.", "The values with spin–orbit coupling rest on a further run, with no atom moved. All the others leave it out.", "The hull is built from a list of measured and predicted phases of these elements, in the same method. Most of those were relaxed by a learned potential and then loosely by DFT, which in a few left the potential's cell as it was.", "The states at the Fermi level are averaged over about 0.1 eV.", "A label such as Sn1 counts that element's sites, in the structure's order.", "The formation energy is relative to bcc Ba, fcc Sr (ferromagnetic in r²SCAN, unlike the real metal; the moments lower that metal by about 8 meV per Sr atom) and grey Sn.", "Our list of phases has no other structure of this formula, so none was compared.", "r²SCAN puts grey tin, the reference for Sn, about 0.1 eV per atom too far below white tin, the metal (against the real difference in Mehl et al., arXiv:2010.07168). So a metal's formation energy can be about 0.1 eV too high for each Sn atom, as our fit to measured intermetallics also finds, with a wide scatter. That changes its energy above the hull only where elemental Sn is a competing phase."], "structure": {"cell": {"a": 5.049, "b": 31.035, "c": 4.611}, "sites": [["Ba", "4c", 0, 0.0776, 0.25], ["Sr", "4c", 0, 0.7961, 0.25], ["Sn", "4c", 0, 0.3736, 0.25], ["Sn", "4c", 0, 0.4726, 0.25], ["Sn", "4c", 0, 0.685, 0.25]], "relaxed_in": "r²SCAN", "before_relaxation": {"source": "a calculated one from the Alexandria database", "space_group": "Cmcm", "cell": {"a": 5.024, "b": 31.082, "c": 4.677}, "sites": [["Ba", "4c", 0, 0.0779, 0.25], ["Sr", "4c", 0, 0.796, 0.25], ["Sn", "4c", 0, 0.374, 0.25], ["Sn", "4c", 0, 0.4726, 0.25], ["Sn", "4c", 0, 0.6849, 0.25]]}}, "values": {"formation_energy_eV_per_atom": -0.681, "energy_above_hull_meV_per_atom": 55, "cohesive_energy_eV_per_atom": 3.4, "band_gap_eV": 0.0, "states_at_fermi_level_per_eV_per_atom": 0.34, "unenhanced_sommerfeld_coefficient_mJ_per_K2_per_mol_of_atoms": 0.8, "density_g_per_cm3": 5.34, "volume_Å3_per_atom": 36.12, "magnetic_order": "none", "formation_energy_with_spin_orbit_eV_per_atom": -0.683, "band_gap_with_spin_orbit_eV": 0.0, "states_at_fermi_level_with_spin_orbit_per_eV_per_atom": 0.35, "dimensions_of_bonding": 3, "is_polar": false, "nearest_neighbours_Å": {"Sn–Sn": 2.86, "Sr–Sn": 3.45, "Ba–Sn": 3.74}, "neighbours": {"Ba": "12 Sn at 3.74 to 4.18 Å", "Sr": "7 Sn (1 at 3.45, 4 at 3.47 and 2 at 3.49 Å)", "Sn1": "3 Sn (2 at 2.94 and 1 at 3.07 Å), 2 Sr at 3.49 Å and 4 Ba at 3.74 Å", "Sn2": "3 Sn (2 at 2.86 and 1 at 3.07 Å) and 6 Ba (4 at 3.76 and 2 at 4.12 Å)", "Sn3": "2 Sn at 2.94 Å (103° apart), 5 Sr (1 at 3.45 and 4 at 3.47 Å) and 2 Ba at 4.18 Å"}, "lowest_mixture_of_other_formulas": [{"formula": "BaSn2", "space_group": "P-3m1", "share_of_atoms": 0.6, "formation_energy_eV_per_atom": -0.696, "structure_is_from": "the Materials Project"}, {"formula": "SrSn", "space_group": "Cmcm", "share_of_atoms": 0.4, "formation_energy_eV_per_atom": -0.795, "structure_is_from": "the Materials Project"}], "energy_above_that_mixture_meV_per_atom": 55}, "notes_on_the_results": {"notes": ["The relaxed crystal is itself among the listed phases, one from Alexandria.", "No moments survive from a start with parallel spins."]}, "run_times": {"relaxation_and_ground_state": ["The learned potential PET-MAD, first guess at the structure, which DFT may not use (10 atoms): 13 s on 4 vCPUs (AMD EPYC).", "r²SCAN single point, 3 runs (10 atoms): from 13 s (96 k-points, light settings) to 22 s (96 k-points, spin-polarised, light settings) on 4 vCPUs (AMD EPYC), summing to 52 s.", "r²SCAN relaxation, 2 runs (10 atoms): 15 s (112 k-points, 8 steps) and 20 s (240 k-points, 4 steps) on 16 vCPUs (AMD EPYC).", "r²SCAN single point with band energies (10 atoms, 120 k-points, bands at 150 k-points): 21 s on 16 vCPUs (AMD EPYC).", "r²SCAN single point with density of states (10 atoms, 72 k-points, 576-point k-mesh for the density of states): 16 s on 16 vCPUs (AMD EPYC).", "r²SCAN+SOC single point with density of states (10 atoms, 72 k-points, 576-point k-mesh for the density of states): 24 s on 16 vCPUs (AMD EPYC).", "Together these used 30 vCPU-minutes."]}}